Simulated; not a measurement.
{"formula": "Cu2SnTe2", "space_group": "C2/c", "property": "one free layer's structure and bands, and the energy to peel it off the crystal", "method": {"name": "r²SCAN+rVV10, with HSE06 for the gap that is marked so", "program": "dft", "known_error": "In our tests its exfoliation energies lay within the wide scatter of measurements for three crystals and 35% under the one measurement for a fourth, the gaps of 11 monolayers were on average a fifth narrower than tunnelling spectra give on a substrate (which itself narrows them), and the ionisation energies of three dichalcogenides were within 0.15 eV of the usual values on a substrate, so that with the narrow gaps their affinities came out 0.4 to 0.6 eV too large, while wide-gap BN's ionisation energy was 1.5 eV too small. Those tests were all without HSE06."}, "notes": ["Here k is in the reciprocal vectors of the layer's cell.", "The layer's other figures leave out spin–orbit coupling.", "The layer was relaxed with about 14 Å of vacuum between its images, keeping its symmetry, and wasn't tested for distortions or unstable vibrations. Its cell is converged to about 0.3% by its stress, with any steps made between relaxations in fixed cells.", "The space group and the ground state are the bulk crystal's, as are the sizes of the errors in the later notes, though their warnings about the method hold for the layer too.", "The remaining notes are on the crystal's structure and ground state.", "r²SCAN+rVV10 puts Cu's and Ag's filled d levels too high, so such a compound's gap is typically 0.6 to 1.1 eV too narrow, and can close."], "caution": "Some of these results are doubtful; see the notes after them.", "structure": {"free_layer": {"layer_group_in_its_standard_setting": "p112/a", "cell": {"a": 6.29, "b": 6.534, "gamma": 99.22}, "columns": ["element", "x", "y", "height_Å"], "atoms": [["Cu", 0.0931, 0.1732, -0.313], ["Cu", 0.4069, 0.8268, -0.313], ["Cu", 0.5931, 0.1732, 0.313], ["Cu", 0.9069, 0.8268, 0.313], ["Sn", 0.75, 0.5, -1.453], ["Sn", 0.25, 0.5, 1.453], ["Te", 0.75, 0.0, -1.704], ["Te", 0.25, 0.5, -1.594], ["Te", 0.75, 0.5, 1.594], ["Te", 0.25, 0.0, 1.704]], "relaxed_in": "r²SCAN+rVV10"}, "bulk_crystal": {"cell": {"a": 8.28, "b": 13.012, "c": 6.256, "beta": 129.57}, "sites": [["Cu", "8f", 0.1658, 0.0321, 0.0598], ["Sn", "4e", 0, 0.393, 0.25], ["Te", "4e", 0, 0.13, 0.25], ["Te", "4e", 0, 0.6313, 0.25]], "relaxed_in": "r²SCAN+rVV10", "starting_structure": "a calculated one from the Alexandria database"}}, "values": {"exfoliation_energy_meV_per_Å2": 21.4, "exfoliation_energy_meV_per_atom": 85, "layer_band_gap_eV": 0.59, "layer_gap_is_direct": false, "layer_least_direct_gap_eV": 0.72, "layer_valence_top_at": "Γ", "layer_conduction_bottom_at": "a point near k = (0.56, −0.42)", "layer_band_gap_hse06_eV": 0.92, "layer_band_gap_with_spin_orbit_eV": 0.53, "layer_ionisation_energy_eV": 4.26, "layer_electron_affinity_eV": 3.68, "layer_magnetic_order": "none", "layer_thickness_between_outermost_nuclei_Å": 3.41, "layer_strain_when_freed_percent": {"least": 0.3, "greatest": 1.3}, "layer_spacing_in_the_crystal_Å": 6.51, "shortest_contact_between_layers_Å": 3.42}, "ground_state": {"method": "r²SCAN+rVV10", "program": "dft", "energy_above_hull_meV_per_atom": 116, "magnetic_order": "none"}, "notes_on_the_results": {"notes": ["Where the edges lie is less sure than the gap, since other valleys may come close.", "In HSE06, by the DFT code, at the same positions and without spin–orbit coupling, the layer's gap is 0.92 eV, direct or nearly so. The crystal's gap in HSE06 is 0.38 eV.", "In the DFT code's r²SCAN+rVV10, the layer's gap is 0.53 eV with spin–orbit coupling and 0.59 eV without.", "The shortest contact between the crystal's layers is Sn–Te, which may be partly a chemical bond, unlike those in the van der Waals crystals of our tests."]}, "run_times": {"this_property": ["r²SCAN+rVV10 single point, 10 runs (10 atoms, 150 k-points): 10 to 16 s each on 16 vCPUs, summing to 2.0 min.", "r²SCAN+rVV10 single point, 3 runs (10 atoms, cell with vacuum): from 18 s (25 k-points) to 21 s (16 k-points) on 4 vCPUs (AMD EPYC), summing to 60 s.", "r²SCAN+rVV10 relaxation in a fixed cell, 5 runs (10 atoms, 25 k-points, cell with vacuum): from 10 s (4 steps) to 14 s (6 steps) on 16 vCPUs (AMD EPYC), summing to 62 s.", "r²SCAN+rVV10 single point with band energies, 12 runs (10 atoms, 25 k-points, cell with vacuum): from 10 s (bands at 15 k-points) to 21 s (bands at 80 k-points) on 16 vCPUs, summing to 2.8 min.", "HSE06 single point with band energies (10 atoms, 16 k-points, bands at 5 k-points, cell with vacuum): 26 s on 32 vCPUs (AMD EPYC).", "HSE06 single point with band energies, 3 runs (10 atoms, 60 k-points): from 33 s (bands at 6 k-points) to 40 s (bands at 15 k-points) on 16 vCPUs (AMD EPYC), summing to 1.8 min.", "HSE06 single point (10 atoms, 16 k-points, cell with vacuum): 27 s on 32 vCPUs (AMD EPYC).", "HSE06 single point (10 atoms, 60 k-points): 23 s on 16 vCPUs (AMD EPYC).", "r²SCAN+rVV10+SOC single point with band energies (10 atoms, 16 k-points, bands at 15 k-points, cell with vacuum): 26 s on 16 vCPUs (AMD EPYC).", "Together these used 2.8 vCPU-hours."]}}